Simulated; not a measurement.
{"formula": "Ce6WO12", "space_group": "R-3", "property": "plasma frequency and Fermi velocity", "method": {"name": "r²SCAN+U (U = 1 eV on Ce and 3 eV on W)", "program": "The DFT code and BoltzTraP2 26.3.1", "known_error": "In our tests on 28 metals, its plasma frequencies missed the measured ones by 13% in the median and were mostly too high, most of all in the magnets Fe and FeSn, at 1.7 and 2.6 times the measured."}, "notes": ["BoltzTraP2 interpolated the bands from 1074 irreducible k-points. The sums over the Fermi surface are at 300 K, without spin–orbit coupling. The plasma frequency is Drude's, unscreened. All electrons are taken to have one mean free path λ, which isn't calculated. Correlations that make electrons heavier are left out.", "These figures depend on the U, and this method can leave a real Mott insulator metallic.", "These are the figures of the magnetic order that is given, and can change much with that order.", "Where Ce's 4f states lie at the Fermi level, their correlation can make the real velocity and plasma frequency far lower.", "The remaining notes are on the crystal's structure and ground state.", "The magnetic orders were compared without spin–orbit coupling, which is strong on W, and can change which is lowest.", "r²SCAN+U can choose the wrong magnetic order, or give one to a crystal that really has none."], "caution": "Some of these results are doubtful; see the notes after them.", "values": {"plasma_frequency_eV": 0.17, "rms_fermi_velocity_1e5_m_per_s": 0.11, "resistivity_times_mean_free_path_1e-16_ohm_m2": 202, "lowest_plasma_frequency_eV": 0.14, "highest_plasma_frequency_eV": 0.19, "resistivity_times_mean_free_path_along_best_axis_1e-16_ohm_m2": 174, "resistivity_times_mean_free_path_along_worst_axis_1e-16_ohm_m2": 299, "spin_polarisation_of_current_percent": 100}, "structure": {"cell": {"a": 10.179, "c": 9.675}, "sites": [["Ce", "18f", 0.0484, 0.256, 0.6532], ["W", "3a", 0, 0, 0], ["O", "18f", 0.0359, 0.2254, 0.4021], ["O", "18f", 0.0409, 0.1869, 0.8952]], "relaxed_in": "r²SCAN+U (U = 1 eV on Ce and 3 eV on W)", "starting_structure": "a calculated one from the Alexandria database"}, "ground_state": {"method": "r²SCAN+U", "program": "dft", "energy_above_hull_meV_per_atom": 8, "magnetic_order": "ferromagnetic", "kind_of_order_is_decided_in_this_method": false}, "notes_on_the_results": {"notes": ["The plasma frequency is 0.19 eV in the ab plane and 0.14 along c, with a root mean square of 0.17.", "The resistivity times λ is 174 × 10⁻¹⁶ Ω m² in the ab plane and 299 along c, with a harmonic mean of 202.", "The mean plasma frequency is 0.17 eV for the majority spin and 0.00 eV for the minority spin, which add in squares. In these sums the two spins have 1.38 and 0.00 states per eV and atom. With one relaxation time, the current's spin polarisation is 100%, in favour of the majority spin.", "A plasma frequency under 0.2 eV may be mostly the k-mesh's noise.", "The remaining notes are on the crystal's structure and ground state.", "One compound that might be among its lowest competing phases, Ce₁₆O₂₇ (from the Materials Project, space group P1, with 86 atoms in its primitive cell), went uncalculated, so the energy above the hull may be too low.", "The lowest calculated mixture of competing phases rests on the fitted energy of W, with which that metal's compounds are usually off by 0.1 eV for each of its atoms, and seldom by over 0.3. Alloys and other metal-rich compounds of W are left out in r²SCAN+U, and one of them might lower the mixture.", "The magnetic order is undecided, since the lowest states are too close to rank with confidence.", "The W ions lie on a symmetry axis and, by a rough count from the net moment, may have their d level partly filled. Uniform strains that split it led to no clearly lower state, but no run started from a Jahn–Teller distortion that alternates from ion to ion. So r²SCAN+U could have missed a gap that needs such a distortion, or an order of the orbitals or charges.", "The ground state's Fermi level lies less than 0.1 eV below a gap of about 1.1 eV, with 1 hole between them for every 19 atoms.", "The crystal comes out as a metal with its U, which suits insulators: a U favours moments, and an order of charges or orbitals that would open a gap can be missed."]}, "run_times": {"this_property": ["r²SCAN+U single point with band energies, 8 runs (19 atoms, 320 k-points, spin-polarised): from 92 s (bands at 138 k-points) to 4.6 min (bands at 376 k-points) on 16 vCPUs, summing to 20 min.", "BoltzTraP2, band interpolation and Boltzmann transport, 4 runs (19 atoms, 6 bands): from 4 s (50 irreducible k-points) to 10 s (1,074 irreducible k-points) on 4 vCPUs (AMD EPYC), summing to 23 s.", "Together these used 5.4 vCPU-hours."]}}